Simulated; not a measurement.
{"formula": "MnAlSi", "space_group": "I4mm", "property": "point defect", "of": {"defect": "Al vacancy"}, "method": {"name": "r²SCAN supercell at one k-point, searched from several starting structures in PBEsol, corrected for its size, and set against HSE06's band edges", "program": "VASP 6.6.1, with our DFT code for the band edges and the permittivity, and pydefect 0.10.1 for the correction", "known_error": "This sort of defect wasn't checked systematically, but donors' levels deeper than 0.1 eV were 0.4 eV from measured ones on average, and anion vacancies' 0.6 eV; formation energies were 0.5 eV off for Schottky and Frenkel pairs, nearly all in halides, and a like calculation of neutral oxygen vacancies was 0.8 eV off."}, "notes": ["Charges from +3 to −3 were calculated, in a supercell of 60 atoms whose images lie 9.5 Å apart. There, at one mean-value k-point, away from Γ, VASP relaxed ten defect structures with PBEsol, and then, with r²SCAN, the best at each charge that the defect held. A relaxation stops, often at its first step in the second functional, once it is predicted to gain under 4 meV more in the first or 8 meV in the second, and that gain is counted. One that runs out of steps may have up to 50 meV left. The size correction (after Kumagai and Oba) uses a static permittivity of 37 to 43 by axis.", "The remaining notes are on the crystal's structure and ground state.", "In an intermetallic compound, boride, carbide or silicide of a transition metal, the gap in r²SCAN can be too wide as well as too narrow."], "values": {"host_band_gap_eV": 2.04, "stable_charges": [0, -1, -2, -3], "transition_levels": [{"charges": "0/-1", "above_valence_band_eV": 0.01, "below_conduction_band_eV": 2.03, "kind": "shallow acceptor"}, {"charges": "-1/-2", "above_valence_band_eV": 0.04, "below_conduction_band_eV": 2.0, "kind": "shallow acceptor"}, {"charges": "-2/-3", "above_valence_band_eV": 0.08, "below_conduction_band_eV": 1.96, "kind": "shallow acceptor"}], "formation_energy_with_fermi_level_at_valence_band_top_eV": {"0": 5.23, "-1": 5.24, "-2": 5.28, "-3": 5.36}, "formation_energy_with_fermi_level_in_mid_gap_eV": 2.3, "growth_for_these_energies": {"favours_the_defect": "most", "chemical_potentials_from_elements_at_0_K_eV": {"Al": -0.2}, "in_equilibrium_with": ["solid MnSi from the Materials Project"]}, "opposite_growth": {"chemical_potentials_from_elements_at_0_K_eV": {"Al": -0.07}, "in_equilibrium_with": ["elemental Si", "solid Mn₃Al₉Si from the Materials Project"], "adds_to_formation_energy_eV": 0.13}}, "structure": {"cell": {"a": 2.998, "c": 7.925}, "sites": [["Mn", "2a", 0, 0, 0], ["Al", "2a", 0, 0, 0.3272], ["Si", "2a", 0, 0, 0.6419]], "relaxed_in": "r²SCAN", "starting_structure": "a calculated one from the Alexandria database"}, "ground_state": {"method": "r²SCAN", "program": "our DFT code", "energy_above_hull_meV_per_atom": 30, "magnetic_order": "none"}, "notes_on_the_results": {"notes": ["Aligned by the mean electrostatic potential, HSE06's valence-band top lies 0.72 eV below r²SCAN's, and its conduction-band bottom 0.46 eV above r²SCAN's, whose gap is 0.87 eV with the supercell's settings. Unless it is said below, a deep level stays put while those edges move, so its depth changes by that edge's shift.", "The level (0/−1) is shallow: no deeper state of its hole was found by a search that began in PBEsol, and a hydrogen-like model with a calculated band mass of 1.1 free-electron masses binds it by under 0.01 eV. The level (−1/−2) is shallow: no deeper state of its hole was found by a search that began in PBEsol, and a hydrogen-like model with a calculated band mass of 1.1 free-electron masses binds it by roughly 0.037 eV. The level (−2/−3) is shallow: no deeper state of its hole was found by a search that began in PBEsol, and a hydrogen-like model with a calculated band mass of 1.1 free-electron masses binds it by roughly 0.082 eV.", "At a charge of −3, its 5 nearest Si (at first 2.49 to 2.58 Å away) move about 0.2 Å inwards, its 5 nearest Mn (at first 2.52 to 2.59 Å away) move about 0.05 Å outwards, and its 4 nearest Al (at first 3.00 Å away) move by under 0.05 Å on average.", "With the Fermi level less than 0.25 eV below the conduction-band bottom its energy is below zero, so it would form until it had pushed the Fermi level back.", "The remaining notes are on the crystal's structure and ground state.", "The crystal lies 30 meV per atom above another structure of this formula, one from our own calculations in space group P4/nmm."]}, "run_times": {"this_property": ["Our DFT code, r²SCAN single point (3 atoms, 243 k-points): 5 s on 4 vCPUs (AMD EPYC).", "Our DFT code, HSE06 single point with band energies (3 atoms, 512 k-points, bands at 5 k-points): 7.5 min on 16 vCPUs (AMD EPYC).", "Our DFT code, r²SCAN single point with band energies (3 atoms, 512 k-points, bands at 4 k-points): 5 s on 4 vCPUs (AMD EPYC).", "Our DFT code, r²SCAN DFPT Γ-point phonons, permittivity and Born charges with their ground state (3 atoms, 800 k-points, further k-points of its own for the field's response): 6 s on 16 vCPUs (AMD EPYC).", "pydefect, finite-size charge corrections, 11 runs: 2 to 3 s each on 4 vCPUs, summing to 26 s.", "Its runs, timed or not, include those on the perfect crystal, and any on an element, but not those behind its hull of competing phases."]}}